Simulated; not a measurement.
{"formula": "HgIn2Te4", "space_group": "I-4", "property": "lattice thermal conductivity", "of": {"temperature_K": 600}, "method": {"name": "the phonons' Boltzmann equation with three-phonon, four-phonon and isotope scattering, and wave-like tunnelling between branches, on forces from r²SCAN+rVV10", "program": "The DFT code, phono3py 4.13 and FourPhonon 1.3, with our own scripts for the force constants", "known_error": "In our tests near 300 K, some in PBEsol, crystals that were too anharmonic for this method or had imaginary modes came out at 0.3 to 4 times the measured value."}, "notes": ["An element's sites are numbered in the order in which the structure lists them.", "Wavevectors q are in the reciprocal axes of the conventional cell.", "The values leave out spin–orbit coupling.", "The remaining notes are on the crystal's structure and ground state.", "Without spin–orbit coupling, a narrow gap in r²SCAN+rVV10 of a compound of Sb, Te, Hg or Tl can be too wide as well as too narrow.", "With spin–orbit coupling a gap in r²SCAN+rVV10 is usually too narrow, so it needn't be nearer the real one than the gap without."], "caution": "Some of these results are doubtful; see the notes after them.", "values": {"conductivity_W_per_m_K": null}, "structure": {"cell": {"a": 6.284, "c": 12.457}, "sites": [["Hg", "2a", 0, 0, 0], ["In", "2b", 0, 0, 0.5], ["In", "2c", 0, 0.5, 0.25], ["Te", "8g", 0.2221, 0.2732, 0.6383]], "relaxed_in": "r²SCAN+rVV10", "starting_structure": "a measured one from the Crystallography Open Database"}, "ground_state": {"method": "r²SCAN+rVV10", "program": "dft", "energy_above_hull_meV_per_atom": 0, "magnetic_order": "none"}, "notes_on_the_results": {"notes": ["The conductivity isn't settled, since in displacements as large as thermal motion's at 600 K the cubic forces are 30.3% of the harmonic ones, and we trust force constants of the lattice at rest only up to 30%. Its phonons' widths are on average 4.2% of their frequencies. The fitted force constants give no imaginary phonon.", "The solution itself came to 0.70 W/(m K), as a mean over directions. That and the figures below may be far off, and count as no values. In our tests, crystals that were too anharmonic mostly came out at 0.4 to 0.9 times their measured conductivities, but CuI at 4 times. The force constants were fitted to the forces in 206 randomly displaced supercells, with Born charges found by perturbation theory with r²SCAN.", "By direction, the solution came to 0.71 W/(m K) in the plane of a and b, and 0.68 along c.", "The heat capacity is 1.17 MJ/(m³ K). In displacements as large as classical thermal motion's, the cubic forces are 30% of the harmonic ones. The strongest bonds set that figure, which says little of a loosely held atom. Over all the modes, most of which carry little heat, the phonons' widths are on average 4.2% of their frequencies, and would be 2.2% without four-phonon scattering. Four-phonon collisions make 26% of the scattering of those that carry the heat.", "Half of the heat is carried by phonons below 19 cm⁻¹, and nine tenths below 45, in a spectrum that reaches 183 and whose widest gap runs from 81 to 98. Half is carried by free paths of over 27 nm, in modes that hold 0.58% of the heat capacity. Half is carried by phonons that are faster than 1.4 km/s, and half by those that live longer than 16 ps. These medians follow whichever modes still carry the heat, so more scattering can raise them.", "By frequency, in steps of 10 cm⁻¹ from zero, the shares of the heat are 19, 33, 27, 8, 6 and 3%, with 5% above 60. By branch, counted from the lowest at each wavevector, the first 6 carry 32, 29, 24, 2, 2 and 4%, and the other 15 together 7%.", "These are the 8 modes with the largest shares of the heat on this mesh of 1,694 wavevectors, each with its number of equivalent wavevectors, its frequency, speed and lifetime, and their joint share: branch 3 at q = (1/11, 0, 1/7), ×8, 17 cm⁻¹, 2.7 km/s, 27 ps, 3.9%; branch 1 at q = (1/11, 0, 1/7), ×8, 7 cm⁻¹, 1.2 km/s, 120 ps, 3.8%; branch 3 at q = (1/11, 0, 0), ×4, 12 cm⁻¹, 2.5 km/s, 47 ps, 3.7%; branch 1 at q = (1/11, 0, 0), ×4, 8 cm⁻¹, 1.7 km/s, 94 ps, 3.4%; branch 2 at q = (1/11, 0, 0), ×4, 9 cm⁻¹, 1.7 km/s, 90 ps, 3.2%; branch 3 at q = (0, 0, 1/7), ×2, 10 cm⁻¹, 2.5 km/s, 100 ps, 3.1%; branch 2 at q = (1/11, 1/11, 1/7), ×8, 11 cm⁻¹, 1.6 km/s, 51 ps, 2.4%; branch 2 at q = (1/11, 0, 1/7), ×8, 12 cm⁻¹, 1.8 km/s, 32 ps, 2.1%. The modes nearest Γ also stand for the longer waves that the mesh misses, so their shares, and those of the lowest frequencies, depend on the mesh. The four-phonon rates are sampled at random, so the lifetime and share of a mode that is scattered mostly that way can be far off.", "It would be 42% higher without four-phonon scattering, the same with one isotope of each element, and 1% lower by relaxation times, which treat every collision as resisting the flow. Tunnelling between modes gives 10% of it, or 0.07 W/(m K), which is left out of the shares of the heat above. Our own correction for the longest sound waves, which phono3py's mesh samples poorly, gives 12% of the conductivity. In grains of 100 nm, whose walls scatter every phonon, it is 0.51 W/(m K), or 73% as much. That includes 0.07 W/(m K) of tunnelling, which was calculated again with the walls' scattering added to the modes' widths. Of the heat in those grains, tunnelling aside, half is carried below 23 cm⁻¹ and nine tenths below 52, and the lowest three branches carry 78%. With tunnelling, the conductivity within such a grain is 0.53 W/(m K) along a, 0.53 along b and 0.48 along c. Tunnelling isn't calculated again for the mean values without four-phonon scattering and with one isotope of each element, but is held at 0.07 W/(m K).", "By the fitted force constants, the lowest optical mode at Γ is 37 cm⁻¹, moving the atoms mostly perpendicular to c, with 45% of its kinetic energy on Hg, 40% on Te and 15% on In (15% on In2); and the lowest mode of the waves that double the cell, at q = (1/2, 1/2, 0), is 22 cm⁻¹, with 47% of its kinetic energy on Te, 30% on Hg and 24% on In (15% on In2). Under 40 cm⁻¹ the fit can be off by tens of cm⁻¹, and can hide a weak instability. A mode can be low because its atoms are heavy, so these shares needn't show which atom is held most loosely.", "At 600 K its phonons are strongly damped. Heat then also shifts their frequencies, which is left out, and can change the value by a third or more.", "A separate calculation of its harmonic spectrum, by frozen waves, found no imaginary mode at its own wavevectors."]}, "run_times": {"this_property": ["Drawing of randomly displaced supercells: 2 s on 4 vCPUs (Intel Xeon).", "r²SCAN+rVV10 single point, 208 runs: from 12 s (28 atoms, 2×2×2 k-mesh) to 2.5 min (35 atoms, 9 k-points) on 4 vCPUs, summing to 2.0 h.", "r²SCAN+rVV10 single point, 2 runs (2×2×2 k-mesh): 8 s (28 atoms) and 12 s (35 atoms) on 16 vCPUs (AMD EPYC).", "r²SCAN DFPT permittivity and Born charges with their ground state (7 atoms, 5×5×5 k-mesh, 9×9×9 k-mesh for the density and further k-points of its own for the field's response): 79 s on 16 vCPUs (AMD EPYC).", "phono3py and FourPhonon, phonon Boltzmann transport with three-phonon scattering and randomly sampled four-phonon processes, after a fit of force constants to given forces (7 atoms, 1,694 three-phonon q-points): 4.9 min on 16 vCPUs (AMD EPYC).", "Together these used 9.7 vCPU-hours."]}}